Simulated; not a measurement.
{"formula": "Ca3NF3", "space_group": "Pm-3m", "property": "large polarons", "method": {"name": "r²SCAN, by Fröhlich's model and Feynman's solution of it, from the band masses, the Born charges and the vibrations at Γ", "program": "dft", "known_error": "In our tests on six simple semiconductors and halides, the electrons' coupling lay within 20% of the value that follows from measurements in five (listed by Devreese, arXiv:cond-mat/0004497) and was half of it in CuCl (whose measured phonon we took from memory), and holes, edges of d or f bands and compounds of Pb, Bi or Po weren't tested."}, "notes": ["Masses are in electron masses, at the polar phonons' energy from each band edge, and α is the Fröhlich coupling. The model leaves out short-range forces, which can trap a carrier whatever its α.", "The remaining notes are on the crystal's structure and ground state.", "The gap in r²SCAN is typically 20 to 30% too narrow, by our tests."], "values": {"electron_frohlich_coupling": 2.34, "electron_polaron_binding_meV": 155, "electron_polaron_mass_m_e": 0.8, "hole_frohlich_coupling": 2.99, "hole_polaron_binding_meV": 199, "hole_polaron_mass_m_e": 1.6, "mean_longitudinal_polar_phonon_meV": 64}, "structure": {"cell": {"a": 4.78}, "sites": [["Ca", "3c", 0, 0.5, 0.5], ["N", "1b", 0.5, 0.5, 0.5], ["F", "3d", 0.5, 0, 0]], "relaxed_in": "r²SCAN", "starting_structure": "a calculated one, made by putting other elements into a structure from the Materials Project or the Crystallography Open Database and relaxing it with the learned potential PET-OMat"}, "ground_state": {"method": "r²SCAN", "program": "dft", "energy_above_hull_meV_per_atom": 33, "magnetic_order": "none"}, "notes_on_the_results": {"notes": ["ε∞ is 3.14 and ε₀ is 10.6, and 1/ε∞ − 1/ε₀, as a mean over directions, is 0.225. The longitudinal polar modes that screen most lie between 41 and 68 meV.", "Electrons, at Γ: the conductivity mass is 0.51, and α uses ⟨√m⟩² = 0.51. Summed over the polar modes, α is 2.34, and with a mean phonon of 64 meV the length √(ħ/2mω) is 10.8 Å. The polaron is bound by 155 meV, and its mass is 0.80.", "Holes, at Γ: the conductivity mass is 0.81, and α uses ⟨√m⟩² = 0.83, over 3 bands. Summed over the polar modes, α is 2.99, and with a mean phonon of 64 meV the length √(ħ/2mω) is 8.5 Å. The polaron is bound by 199 meV, and its mass is 1.6. The bands' mixing, which is left out, would make the polaron heavier. By direction and band, the masses run from about 0.36 to 1.5 or more, so one mass stands for them only roughly."]}, "run_times": {"this_property": ["r²SCAN DFPT Γ-point phonons, permittivity and Born charges with their ground state (7 atoms, 128 k-points, further k-points of its own for the field's response): 41 s on 4 vCPUs (Intel Xeon).", "r²SCAN single point with band energies (7 atoms, 5×5×5 k-mesh, bands at 49 k-points): 8 s on 4 vCPUs (Intel Xeon).", "Together these used 3.3 vCPU-minutes."]}}